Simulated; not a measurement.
{"formula": "NaAg2Br4", "space_group": "Imma", "property": "electric field gradients and quadrupole couplings", "method": {"name": "r²SCAN+rVV10", "program": "dft", "known_error": "In our tests on 74 crystals, 83 quadrupole couplings of various elements lay typically 10% from the measured ones, and within 25% four times in five, though small ones can be far off."}, "notes": ["The gradients are for atoms at rest. Vzz is the tensor's principal value of largest size. A coupling is the size of eQVzz/h, for the isotope's tabulated quadrupole moment Q (Stone, IAEA, INDC(NDS)-0833, 2021). A site's number counts its element's sites in the structure's order."], "caution": "Some of these results are doubtful; see the notes after them.", "values": {"sites": {"Na": {"Vzz_1e21_V_per_m2": -0.5, "asymmetry": 0.66, "isotope": "23Na", "quadrupole_coupling_size_MHz": 1.26, "highest_NQR_line_MHz": 0.673}, "Ag1": {"Vzz_1e21_V_per_m2": 2.27, "asymmetry": 0.79}, "Ag2": {"Vzz_1e21_V_per_m2": 3.0, "asymmetry": 0.23}, "Br1": {"Vzz_1e21_V_per_m2": 30.8, "asymmetry": 0.57, "Vzz_axis": "along b (towards a neighbouring Ag)", "isotope": "79Br", "quadrupole_coupling_size_MHz": 230, "highest_NQR_line_MHz": 121}, "Br2": {"Vzz_1e21_V_per_m2": -19.3, "asymmetry": 0.98, "isotope": "79Br", "quadrupole_coupling_size_MHz": 144, "highest_NQR_line_MHz": 82.5}}}, "structure": {"cell": {"a": 8.232, "b": 8.994, "c": 9.546}, "sites": [["Na", "4a", 0, 0, 0], ["Ag", "4c", 0.25, 0.25, 0.25], ["Ag", "4e", 0, 0.25, 0.7097], ["Br", "8h", 0, 0.0434, 0.2913], ["Br", "8i", 0.2233, 0.25, -0.0429]], "relaxed_in": "r²SCAN+rVV10", "starting_structure": "a calculated one from the Alexandria database"}, "ground_state": {"method": "r²SCAN+rVV10", "program": "dft", "energy_above_hull_meV_per_atom": 27, "magnetic_order": "none"}, "notes_on_the_results": {"notes": ["By Löwdin's projections, Br1's p orbital along the axis of Vzz holds 1.68 electrons, and the two across it 1.91 each on average; Br2's p orbital along the axis of Vzz holds 1.94 electrons, and the two across it 1.80 each on average. These counts move charge from anions to cations, so they compare only between sites with like neighbours, and to about 0.03 electron. In our tests such counts followed large changes of a gradient, but not always those of about 10%.", "At Na, Ag1 and Ag2, a coarser mesh of k-points may change the gradient by up to a quarter, or by 0.04 × 10²¹ V/m² where it is small.", "Where the asymmetry is near 1, Vzz's sign and axis say little.", "The remaining notes are on the crystal's structure and ground state.", "The crystal's relaxation moved far from the starting structure.", "By the formula's charges, there are holes on its Ag or its anions, which r²SCAN+rVV10 may spread too far. So the real crystal may have moments or a gap, as most other salts with such holes do in our calculations."]}, "run_times": {"this_property": ["r²SCAN+rVV10 single point with electric field gradients, 2 runs (14 atoms): 18 s (256 k-points) and 31 s (576 k-points) on 16 vCPUs (Intel Xeon).", "r²SCAN+rVV10 single point (14 atoms, 256 k-points): 23 s on 16 vCPUs (Intel Xeon).", "Together these used 19 vCPU-minutes."]}}